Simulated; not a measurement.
{"formula": "BaVN2", "space_group": "Cmce", "property": "refractive index and optical absorption", "method": {"name": "r²SCAN by independent particles, moved to HSE06's gap, without excitons, local fields, phonons or spin–orbit coupling", "program": "dft", "known_error": "In our tests on 54 crystals with direct gaps over 1.2 eV, it missed the refractive index measured below the gap by 3% on average, while Abbe numbers were about a quarter too high, and absorption near the edge was often only half the measured."}, "notes": ["The onsets share the error of HSE06's gap. In our tests on 150 semiconductors to which it gave 1 to 4 eV, HSE06 missed the measured gap by 0.3 eV on average, and was up to about 1 eV too narrow in ionic ones."], "caution": "Some of these results are doubtful; see the notes after them.", "structure": {"cell": {"a": 5.785, "b": 11.855, "c": 7.709}, "sites": [["Ba", "8f", 0, 0.1692, 0.0701], ["V", "8f", 0, 0.0549, 0.642], ["N", "8e", 0.25, 0.3838, 0.25], ["N", "8f", 0, 0.1032, 0.412]], "relaxed_in": "r²SCAN", "starting_structure": "a calculated one from the Materials Project"}, "values": {"refractive_index_at_long_wavelengths": 3.21, "electronic_permittivity": 10.3, "refractive_index_at_589_nm": 3.07, "refractive_index_at_589_nm_by_polarisation": {"along a": 1.91, "along b": 2.9, "along c": 4.07}, "birefringence_at_long_wavelengths": 0.732, "birefringence_at_589_nm": 2.16, "abbe_number": null, "onset_of_direct_absorption_at_1_per_μm_eV": 1.32, "onset_above_band_gap_eV": 0.13, "onset_of_direct_absorption_at_10_per_μm_eV": 1.39, "direct_absorption_at_589_nm_per_μm": 34, "efficiency_of_an_ideal_solar_cell_0.5_μm_thick_by_direct_absorption_percent": 29.1}, "ground_state": {"method": "r²SCAN", "program": "dft", "energy_above_hull_meV_per_atom": 25, "magnetic_order": "none"}, "notes_on_the_results": {"notes": ["Every transition is moved up by 0.79 eV, which makes the least direct gap 1.31 eV, as in HSE06. The band gap in HSE06 is 1.19 eV, and without phonons nothing is absorbed between the two.", "The transition across r²SCAN's least direct gap, at Γ, is weak: its Kane energy 2|p|²/m is 0.18 eV, as a mean over polarisations (0.53 along a, 0.00 along b and 0.00 along c). The first transition at that point whose mean Kane energy is 1 eV or more lies 2.24 eV higher. But absorption is strong just above that gap, so the transition across the least direct gap doesn't describe the edge.", "The polarisations' onsets lie close together: their spread, from where one reaches 1 per μm to where all do, is 0.05 eV.", "Up to 8 eV, the mean ε₂, smoothed, has 6 peaks, of which the lowest in energy and the most prominent are 15 at 1.5 eV, 9.2 at 2.2 eV, 7.7 at 4.0 eV and 7.9 at 7.3 eV.", "Light of 589 nm lies above the direct gap, so the index there is the real part of a complex one, which we haven't tested and which can change fast with the wavelength. The mean index doesn't rise from 656 nm to 486, where it is 3.23 and 2.23, so it has no Abbe number.", "Sunlight (AM1.5G) offers 40.3 mA/cm² above the band gap of 1.19 eV, of which a film 500 nm thick on a mirror, with no reflection at its front, absorbs 35.3 by direct transitions. With only the radiative loss of a perfect absorber with that gap, a film's efficiency would be 29.1%. That is as uncertain as the absorption near the edge.", "The shift exceeds the gap that it corrects, so the strength of the absorption near the edge is uncertain.", "The remaining notes are on the crystal's structure and ground state.", "In r²SCAN, a gap as narrow as this crystal's is often half the real one, or less."]}, "run_times": {"this_property": ["HSE06 single point with band energies (16 atoms, 90 k-points, bands at 7 k-points): 58 s on 16 vCPUs (AMD EPYC).", "r²SCAN single point with independent-particle optics, 2 runs (16 atoms, 144 k-points): 30 s (1 k-point for the optics, 62 empty bands) and 14 min (94 empty bands) on 4 vCPUs (AMD EPYC).", "Together these used 73 vCPU-minutes."]}}